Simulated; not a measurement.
{"formula": "BaTaP", "space_group": "P4/nmm", "property": "relaxed structure and formation energy", "method": {"name": "r²SCAN+rVV10", "program": "dft", "known_error": "On layered crystals in our tests, it missed measured formation enthalpies by 0.08 eV per atom and volumes by 1.9% on average. Its competing phases and elements may have used any of our builds. Put on one zero, their energies agreed within 0.13 meV per atom in nine of ten, but about one magnetic run in fifty ended in another state."}, "notes": ["A learned potential took the relaxation's first steps, and DFT finished it. No distortion of lower symmetry was looked for, except any that an order of spins or orbitals brings, so the crystal may be unstable against one.", "The values with spin–orbit coupling rest on a further run, with no atom moved. All the others leave it out.", "The hull is built from a list of measured and predicted phases of these elements, in the same method. Most of those were relaxed by a learned potential and then loosely by DFT, which in a few left the potential's cell as it was.", "In our tests the cohesive energies of 22 transition metals missed by 0.4 eV per atom on average, and a compound carries its elements' errors in proportion.", "The states at the Fermi level are averaged over about 0.1 eV.", "The formation energy is relative to bcc Ba, bcc Ta and black P (measured enthalpies usually start from red P or else from white P, which lies higher).", "Our list of phases has no other structure of this formula, so none was compared."], "structure": {"origin_choice": 2, "cell": {"a": 3.958, "c": 10.903}, "sites": [["Ba", "2c", 0.25, 0.25, 0.2995], ["Ta", "2a", 0.75, 0.25, 0], ["P", "2c", 0.25, 0.25, 0.8455]], "relaxed_in": "r²SCAN+rVV10", "before_relaxation": {"source": "a calculated one from the Alexandria database", "space_group": "P4/nmm", "origin_choice": 2, "cell": {"a": 3.999, "c": 10.866}, "sites": [["Ba", "2c", 0.25, 0.25, 0.3004], ["Ta", "2a", 0.75, 0.25, 0], ["P", "2c", 0.25, 0.25, 0.8452]]}}, "values": {"formation_energy_eV_per_atom": -0.872, "energy_above_hull_meV_per_atom": 131, "cohesive_energy_eV_per_atom": 5.58, "band_gap_eV": 0.0, "states_at_fermi_level_per_eV_per_atom": 0.31, "unenhanced_sommerfeld_coefficient_mJ_per_K2_per_mol_of_atoms": 0.72, "density_g_per_cm3": 6.79, "volume_Å3_per_atom": 28.46, "magnetic_order": "none", "formation_energy_with_spin_orbit_eV_per_atom": -0.872, "band_gap_with_spin_orbit_eV": 0.0, "states_at_fermi_level_with_spin_orbit_per_eV_per_atom": 0.32, "dimensions_of_bonding": 2, "is_polar": false, "nearest_neighbours_Å": {"Ta–P": 2.6, "Ba–P": 3.21}, "neighbours": {"Ba": "4 P at 3.21 Å [BaP₄, all to one side, with angles of 76 and 121°]", "Ta": "4 P at 2.60 Å and 4 Ta at 2.80 Å [TaP₄ tetrahedron, angles 99 to 115°]", "P": "4 Ta at 2.60 Å and 4 Ba at 3.21 Å [PTa₄Ba₄ square antiprism]"}, "shortest_distances_of_other_pairs_Å": {"Ba–Ta": 3.82, "Ba–Ba": 3.96}, "lowest_mixture_of_other_formulas": [{"formula": "Ba3P2", "space_group": "I-42d", "share_of_atoms": 0.556, "formation_energy_eV_per_atom": -1.259, "structure_is_from": "the Materials Project"}, {"formula": "Ta3P", "space_group": "P4_2/nbc", "share_of_atoms": 0.444, "formation_energy_eV_per_atom": -0.684, "structure_is_from": "the Materials Project"}], "energy_above_that_mixture_meV_per_atom": 131}, "notes_on_the_results": {"notes": ["Through its 4 P, Ba shares edges with 4 Ba and 4 Ta, and corners with 4 Ba (Ba–P–Ba 121°) and 8 Ta. Through its 4 P, Ta shares edges with 4 Ba and 4 Ta, and corners with 8 Ba and 4 Ta (Ta–P–Ta 99°).", "The strongest bonds, judged by their lengths, form layers, and the shortest contact between those is Ba–Ba at 5.19 Å.", "No lower state came from starting with parallel spins."]}, "run_times": {"relaxation_and_ground_state": ["The learned potential PET-MAD, first guess at the structure, which DFT may not use (6 atoms): 16 s on 4 vCPUs (AMD EPYC).", "r²SCAN+rVV10 single point, 4 runs (6 atoms): from 5 s (196 k-points, light settings) to 18 s (64 k-points, spin-polarised) on 4 vCPUs, summing to 43 s.", "r²SCAN+rVV10 relaxation (6 atoms, 256 k-points, 6 steps): 53 s on 4 vCPUs (Intel Xeon).", "r²SCAN+rVV10 relaxation (6 atoms, 486 k-points, 5 steps): 14 s on 16 vCPUs (Intel Xeon).", "r²SCAN+rVV10 single point with band energies (6 atoms, 256 k-points, bands at 126 k-points): 6 s on 16 vCPUs (Intel Xeon).", "r²SCAN+rVV10 single point with density of states (6 atoms, 128 k-points, 1,024-point k-mesh for the density of states): 46 s on 4 vCPUs (Intel Xeon).", "r²SCAN+rVV10+SOC single point with density of states (6 atoms, 128 k-points, 1,024-point k-mesh for the density of states): 20 s on 16 vCPUs (Intel Xeon).", "Together these used 21 vCPU-minutes."]}}